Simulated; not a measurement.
{"formula": "Fe3B", "space_group": "Pnma", "property": "lattice thermal conductivity", "of": {"temperature_K": 300}, "method": {"name": "the phonons' Boltzmann equation with three-phonon, four-phonon and isotope scattering but none by electrons or spins, and wave-like tunnelling between branches, on forces from r²SCAN", "program": "The DFT code, phono3py 4.13 and FourPhonon 1.3, with our own scripts for the force constants", "known_error": "In our test on six metals, against the lattice's part in published calculations that have the electrons' scattering, three came within 15% and three were about 2 to 4 times too high, and four carbides and nitrides that we checked for their high values were 4 to 9 times too high."}, "notes": ["The conductivity is a mean over directions, for the perfect lattice as it is at 0 K, whether or not that survives to this temperature.", "The force constants were fitted to the forces in 86 randomly displaced supercells, without the long-range forces of Born charges, which need a gap.", "The forces are those of the ferromagnetic state that was calculated, at 0 K. Heat that the spins carry is left out, and so is their scattering of phonons. That scattering would lower the lattice's part, above all where the spins are disordered.", "In r²SCAN the crystal has no gap, or one of under 0.1 eV. Heat that electrons carry, which is most of a good metal's, is left out, and so is their scattering of phonons. In our test, InAs, InSb and black phosphorus, whose calculated gaps are under 0.1 eV, came within 13% of their measured conductivities. Cu, TiC and θ-TaN came within 15% of the lattice's part in published calculations that have that scattering, but W was 4 times as high. Al was about 2 to 3.5 times as high as published even without it. TiN, HfN, TaC and NbC, which were checked for their high values, were 4 to 9 times as high as published lattice parts.", "The strongest bonds set the cubic forces' share, which says little of a loosely held atom.", "The carriers' medians are weighted by the heat that each mode carries, and that of the free path needn't be the product of the other two. These medians follow whichever modes still carry the heat, so more scattering can raise them.", "Branches are counted from the lowest at each wavevector.", "The phonons' mesh has 441 wavevectors, and a listed mode's share of the heat is that of all its equivalent wavevectors together. The modes nearest Γ also stand for the longer waves that the mesh misses, so their shares, and those of the lowest frequencies, depend on the mesh.", "Tunnelling between branches is in the conductivity, and is left out of the shares of the heat and of the medians.", "The grains' walls are taken to scatter every phonon.", "The heat capacity and the diffusivity too are the vibrations' alone.", "The supercells' electrons are smeared by 0.2 eV, which weakens any anomaly that comes from the Fermi surface.", "Wavevectors q are in the reciprocal axes of the conventional cell.", "The remaining notes are on the crystal's structure and ground state.", "r²SCAN puts the magnetic metals Cr, Fe and Co too low in energy beside many of their compounds, so one that has been made can seem unstable, most of all where that element is among its competing phases.", "r²SCAN can give a metal moments that are too large, or that the real one lacks, and can choose the wrong order."], "structure": {"cell": {"a": 5.491, "b": 6.702, "c": 4.322}, "sites": [["Fe", "4c", 0.0196, 0.25, 0.1088], ["Fe", "8d", 0.1761, 0.0552, 0.6459], ["B", "4c", 0.386, 0.25, 0.9209]], "relaxed_in": "r²SCAN", "starting_structure": "a calculated one from the Materials Project"}, "values": {"conductivity_W_per_m_K": 12, "conductivity_by_axis_W_per_m_K": {"a": 14, "b": 12, "c": 9.3}, "isotopically_pure_conductivity_W_per_m_K": 12, "conductivity_in_100_nm_grains_W_per_m_K": 8.0, "lattice_thermal_diffusivity_mm2_per_s": 3.4, "isochoric_heat_capacity_MJ_per_m3_K": 3.46, "heat_carriers": {"median_free_path_nm": 30, "median_speed_km_per_s": 3.4, "median_lifetime_ps": 8.9, "percent_of_heat_capacity_that_carries_half_the_heat": 1.3}, "frequency_below_which_heat_is_carried_cm-1": {"50%": 97, "90%": 204}, "percent_of_heat_by_frequency_cm-1": {"0 to 50": 18, "50 to 75": 17, "75 to 100": 16, "100 to 125": 15, "125 to 150": 9, "150 to 175": 8, "175 to 200": 7, "200 to 225": 4, "225 to 250": 3, "over 250": 4}, "percent_of_heat_by_branch": {"1": 17, "2": 21, "3": 27, "4": 4, "5": 4, "6": 3, "7 to 48": 24}, "modes_that_carry_the_most_heat": [{"branch": 3, "at": "q = (1/7, 0, 0)", "equivalent_wavevectors": 2, "frequency_cm-1": 56, "speed_km_per_s": 6.3, "lifetime_ps": 59, "percent_of_heat": 4.8}, {"branch": 3, "at": "q = (0, 1/7, 0)", "equivalent_wavevectors": 2, "frequency_cm-1": 48, "speed_km_per_s": 6.6, "lifetime_ps": 55, "percent_of_heat": 3.7}, {"branch": 3, "at": "q = (1/7, 1/7, 1/9)", "equivalent_wavevectors": 8, "frequency_cm-1": 96, "speed_km_per_s": 6.0, "lifetime_ps": 10, "percent_of_heat": 2.1}, {"branch": 3, "at": "q = (1/7, 0, 1/9)", "equivalent_wavevectors": 4, "frequency_cm-1": 81, "speed_km_per_s": 6.3, "lifetime_ps": 16, "percent_of_heat": 2.1}, {"branch": 2, "at": "q = (0, 1/7, 0)", "equivalent_wavevectors": 2, "frequency_cm-1": 33, "speed_km_per_s": 4.7, "lifetime_ps": 61, "percent_of_heat": 2.0}, {"branch": 3, "at": "q = (1/7, 1/7, 0)", "equivalent_wavevectors": 4, "frequency_cm-1": 81, "speed_km_per_s": 6.9, "lifetime_ps": 13, "percent_of_heat": 2.0}, {"branch": 1, "at": "q = (1/7, 1/7, 0)", "equivalent_wavevectors": 4, "frequency_cm-1": 38, "speed_km_per_s": 3.4, "lifetime_ps": 50, "percent_of_heat": 1.9}, {"branch": 2, "at": "q = (1/7, 0, 0)", "equivalent_wavevectors": 2, "frequency_cm-1": 41, "speed_km_per_s": 4.6, "lifetime_ps": 40, "percent_of_heat": 1.8}], "heat_capacity_weighted_anharmonic_linewidth_percent_of_frequency": 0.72, "cubic_forces_at_classical_thermal_displacements_percent_of_harmonic": 14, "four_phonon_percent_of_heat_carrying_phonons_scattering": 7, "tunnelling_percent_of_conductivity": 2}, "ground_state": {"method": "r²SCAN", "program": "dft", "energy_above_hull_meV_per_atom": 21, "magnetic_order": "ferromagnetic"}, "notes_on_the_results": {"notes": ["The conductivity would be 7% higher without four-phonon scattering, and unchanged in the relaxation-time approximation.", "Our own correction for the longest sound waves, which phono3py's mesh samples poorly, gives 13% of the conductivity.", "Tunnelling isn't calculated again for the mean values without four-phonon scattering, with one isotope of each element and in grains, but is held at 0.27 W/(m K).", "A separate calculation of its harmonic spectrum, by frozen waves, found no imaginary mode at its own wavevectors."]}, "run_times": {"this_property": ["Drawing of randomly displaced supercells: 2 s on 4 vCPUs (AMD EPYC).", "r²SCAN single point, 90 runs (spin-polarised): from 51 s (48 atoms, 36 k-points) to 13 min (80 atoms, 36 k-points) on 16 vCPUs, summing to 3.4 h.", "phono3py and FourPhonon, phonon Boltzmann transport with three-phonon scattering and randomly sampled four-phonon processes, after a fit of force constants to given forces (16 atoms, 441 three-phonon q-points): 3.4 min on 16 vCPUs (AMD EPYC).", "Together these used 55 vCPU-hours."]}}